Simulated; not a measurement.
{"formula": "LaTaO4", "space_group": "I4_1/a", "property": "effective masses", "method": {"name": "r²SCAN without spin–orbit coupling or phonons, as the bare bands' conductivity masses, averaged over each edge's carriers at 300 K", "program": "The DFT code and BoltzTraP2 26.3.1"}, "notes": ["A carrier's mass is the harmonic mean over directions.", "The distance to the next band is the least at one k-point, among the states within 0.1 eV of the edge.", "Spin–orbit coupling on its heavy atoms can change the masses markedly.", "Coordinates of k are in the reciprocal axes of the conventional cell.", "The remaining notes are on the crystal's structure and ground state.", "In a wide-gap oxide of Ti, V, Nb, Ta, Mo or W, the gap in r²SCAN is typically 0 to 15% below the measured edge of absorption, by our tests."], "caution": "Some of these results are doubtful; see the notes after them.", "structure": {"origin_choice": 2, "cell": {"a": 5.408, "c": 11.606}, "sites": [["La", "4a", 0, 0.25, 0.125], ["Ta", "4b", 0, 0.25, 0.625], ["O", "16f", 0.1621, 0.0079, 0.7116]], "relaxed_in": "r²SCAN", "starting_structure": "a calculated one from the Alexandria database"}, "values": {"electron_mass_mₑ": 3.4, "electron_masses_by_direction_mₑ": {"in the ab plane": 2.4, "along c": 16}, "electron_density_of_states_mass_mₑ": 9.8, "effective_density_of_conduction_states_at_300_K_per_cm3": 7.6e+20, "conduction_bottom_at": "near k = (0.41, 0.49, 0)", "distance_to_the_next_conduction_band_eV": 0.0, "hole_mass_mₑ": 3.4, "hole_masses_by_direction_mₑ": {"in the ab plane": 2.7, "along c": 7.4}, "hole_density_of_states_mass_mₑ": 11, "effective_density_of_valence_states_at_300_K_per_cm3": 9.8e+20, "valence_top_at": "near k = (0.02, 0.33, 1)", "distance_to_the_next_valence_band_eV": 0.0}, "ground_state": {"method": "r²SCAN", "program": "dft", "energy_above_hull_meV_per_atom": 13, "magnetic_order": "none"}, "notes_on_the_results": {"notes": ["The remaining notes are on the crystal's structure and ground state.", "The crystal lies 13 meV per atom above another structure of this formula, a measured one (COD 1528966) in space group P2_1/c."], "on_the_method": {"known_error": "We have no test on bands as narrow as its electrons' and holes', whose masses depend strongly on the functional, and whose real carriers often hop as small polarons."}}, "run_times": {"this_property": ["r²SCAN single point with band energies, 2 runs (12 atoms, 75 k-points): 6 s (bands at 2 k-points) and 11 s (bands at 67 k-points) on 4 vCPUs (AMD EPYC).", "r²SCAN single point with band energies, 4 runs (12 atoms, 75 k-points): from 10 s to 13 s (both of those: bands at 320 k-points) on 16 vCPUs (AMD EPYC), summing to 47 s.", "BoltzTraP2, band interpolation and Boltzmann transport (12 atoms, 9 bands, 578 irreducible k-points): 11 s on 4 vCPUs (Intel Xeon).", "Together these used 14 vCPU-minutes."]}}